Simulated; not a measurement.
{"formula": "ZnTiF6", "space_group": "Fm-3m", "property": "band gap", "method": {"name": "HSE06, without phonons or spin–orbit coupling, but for the values that name the coupling", "program": "dft", "known_error": "We have no test on such crystals, and in our tests on other compounds of early transition metals HSE06 was usually wider than the measured gap, mostly an edge of absorption, by 0.4 to 1.0 eV."}, "caution": "The crystal's structure or ground state is in some doubt; see the notes after the results.", "structure": {"cell": {"a": 7.756}, "sites": [["Zn", "4a", 0, 0, 0], ["Ti", "4b", 0.5, 0.5, 0.5], ["F", "24e", 0.2591, 0, 0]], "relaxed_in": "r²SCAN", "starting_structure": "a calculated one from the Open Quantum Materials Database"}, "values": {"band_gap_eV": 6.68, "gap_type": "direct", "valence_top_at": "L", "conduction_bottom_at": "L", "least_direct_gap_eV": 6.68, "band_gap_with_spin_orbit_eV": 6.66}, "ground_state": {"method": "r²SCAN", "program": "dft", "energy_above_hull_meV_per_atom": 8, "band_gap_eV": 4.74, "magnetic_order": "none"}, "notes_on_the_results": {"notes": ["The conduction bands are as low at Γ, to within 0.01 eV.", "The gap with spin–orbit coupling is HSE06's, less the 0.02 eV that the coupling takes from the gap in r²SCAN on this structure.", "The remaining notes are on the crystal's structure and ground state.", "The crystal lies 8 meV per atom above another structure of this formula, one from the Materials Project in space group R-3."]}, "run_times": {"this_property": ["HSE06 single point (8 atoms, 4×4×4 k-mesh): 7 s on 16 vCPUs (AMD EPYC).", "r²SCAN+SOC single point with band energies (8 atoms, 5×5×5 k-mesh, with a search for the band edges over many further k-points): 6 s on 16 vCPUs (AMD EPYC).", "Together these used 3.5 vCPU-minutes.", "Of these, the runs added for a study of the band edges with spin–orbit coupling (methods run: r²SCAN+SOC) used 96 vCPU-seconds.", "A calculation may also rest on runs that weren't added for it."]}}